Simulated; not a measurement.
{"formula": "Ta5Tc3", "space_group": "P4/mmm", "property": "plasma frequency and Fermi velocity", "method": {"name": "r²SCAN", "program": "Our DFT code and BoltzTraP2 26.3.1", "known_error": "In our tests on 28 metals, its plasma frequencies missed the measured ones by 13% in the median and were mostly too high, most of all in the magnets Fe and FeSn, at 1.7 and 2.6 times the measured."}, "notes": ["BoltzTraP2 interpolated the bands from 162 irreducible k-points. The sums over the Fermi surface are at 300 K, without spin–orbit coupling. The plasma frequency is Drude's, unscreened. All electrons are taken to have one mean free path λ, which isn't calculated. Correlations that make electrons heavier are left out."], "values": {"plasma_frequency_eV": 5.23, "rms_fermi_velocity_1e5_m_per_s": 7.79, "resistivity_times_mean_free_path_1e-16_ohm_m2": 14.6, "lowest_plasma_frequency_eV": 4.17, "highest_plasma_frequency_eV": 5.68, "resistivity_times_mean_free_path_along_best_axis_1e-16_ohm_m2": 12.5, "resistivity_times_mean_free_path_along_worst_axis_1e-16_ohm_m2": 22.5}, "structure": {"cell": {"a": 3.182, "c": 13.005}, "sites": [["Ta", "1a", 0, 0, 0], ["Ta", "2g", 0, 0, 0.2422], ["Ta", "2h", 0.5, 0.5, 0.3794], ["Tc", "1b", 0, 0, 0.5], ["Tc", "2h", 0.5, 0.5, 0.122]], "relaxed_in": "r²SCAN", "starting_structure": "a calculated one from the Alexandria database"}, "ground_state": {"method": "r²SCAN", "program": "our DFT code", "energy_above_hull_meV_per_atom": 0, "magnetic_order": "none"}, "repeats": [{"of": "a sum over the Fermi surface", "report": ["Fermi surface at 300 K, on the structure that our DFT code relaxed, by BoltzTraP2 on VASP's bands in r²SCAN without spin–orbit coupling.", "The plasma frequency is 5.67 eV in the ab plane and 4.16 along c, with a root mean square of 5.22. The root-mean-square velocity is 7.79 × 10⁵ m/s. On its own k-mesh and at 300 K, this sum has 0.28 states per eV and atom at the Fermi level.", "With one mean free path for all electrons, the resistivity times that path is 12.5 × 10⁻¹⁶ Ω m² in the ab plane and 22.6 along c, with a harmonic mean of 14.7.", "Each run chooses its own uniform k-mesh, which here has 1,536 points, so part of any difference from another run may be the mesh's."], "run_times": {"this_calculation": ["BoltzTraP2, band interpolation and Boltzmann transport, 2 runs (8 atoms): 11 s (8 bands, 77 irreducible k-points) and 11 s (6 bands, 162 irreducible k-points) on 4 vCPUs (AMD EPYC)."]}}], "notes_on_the_results": {"notes": ["The plasma frequency is 5.68 eV in the ab plane and 4.17 along c, with a root mean square of 5.23. On their own k-mesh, these sums have 0.28 states per eV and atom at the Fermi level.", "The resistivity times λ is 12.5 × 10⁻¹⁶ Ω m² in the ab plane and 22.5 along c, with a harmonic mean of 14.6."]}, "run_times": {"this_property": ["Our DFT code, r²SCAN single point with band energies, 2 runs (8 atoms, 324 k-points): 10 s (bands at 77 k-points) and 12 s (bands at 162 k-points) on 4 vCPUs (Intel Xeon).", "Our DFT code, r²SCAN single point with band energies (8 atoms, 324 k-points, bands at 320 k-points): 13 s on 16 vCPUs (Intel Xeon).", "BoltzTraP2, band interpolation and Boltzmann transport, 2 runs (8 atoms): 11 s (7 bands, 77 irreducible k-points) and 11 s (6 bands, 162 irreducible k-points) on 4 vCPUs (AMD EPYC).", "Together these used 6.4 vCPU-minutes."]}}